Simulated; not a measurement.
{"film": "amorphous Ga₂O₃", "defect": "one added H", "method": "Plane-wave PAW DFT in VASP 6.6.1, with the potentials In_d, Ga_d_GW, Zn, O and H, at 450 eV, in a periodic amorphous cell of about 72 metal atoms, made self-consistent at the one k-point (¼, ¼, ¼). Each run begins with a rough one in PBEsol, which in a charged cell gives a BRMIX warning, as it starts from neutral atoms. Every run is a single point at a structure that r²SCAN relaxed in our DFT code, in a cell that a learned potential had quenched. A defect's structure is a minimum from a search about one site. It needn't be the lowest there, nor its charge the stable one. The cell has one defect for about 100 O, and a uniform background cancels any charge. Its O are matched to the perfect film's by the least movement, which also names any vacant site, and a distance from the defect is from the nearest of that site and its H. r²SCAN and LAK are meta-GGAs, and HSE06 is a screened hybrid. A shift is a core electron's binding energy, as XPS sees it, less its element's mean in the perfect cell. An initial-state shift has no hole, and is that of the depth of r²SCAN's 1s level, for the metals too. A shift with the hole comes from the cost in total energy of taking an electron from one atom's O 1s, In 3d, Ga 2p or Zn 2p shell and out of the cell, while the valence electrons relax, without spin, and the atoms and the other core electrons are held. That cost less the 1s level's depth is set against its mean over eight O, or two atoms of that metal, drawn at random from the perfect cell, and the difference is added to the initial-state shift. A defect's cell is aligned with the perfect one on the levels of the half of the atoms that lie furthest from the defect. The atoms described are any hydroxyl's O, the nearest metal to any H on metal and, where electrons are trapped, the nearby metal or pair of metals whose spheres gain most s electrons in r²SCAN. Beside an H, those must also match the metals that hold the electrons in our DFT code. If that leaves no O or no metal, the most changed one is added, which is that within 4 Å whose 1s level the defect moves most, up or down. In, Ga and Zn count as bonded to O within 2.65, 2.35 and 2.5 Å, and to H within 2.45, 2.2 and 2.25, and H to O within 1.3.", "film's_making": "The film is modelled by 8 cubic, periodic and stoichiometric cells of 180 atoms, with no surface and no hydrogen of their own. A learned potential cooled each from a melt, at 10 K/ps from 1,900 to 700 K, at no pressure. r²SCAN relaxed the cells to zero pressure, though a cube keeps a shear stress of about 1 GPa, and aged them: it put a vacancy (neutral, and +2) or a proton at each O, or a hydride beside each metal atom, relaxed, undid that and relaxed again, and kept any form that was over 0.04 eV lower with no O–O or metal–metal bond. A wider search can still find lower ones. A sputtered or ALD film isn't made so, and its structure may differ.", "known_errors": "An initial-state shift can have the wrong sign beside a defect: in our first 450 or so defects, r²SCAN's hole added 0.4 to 1.0 eV at a hydroxyl, and took 0.3 to 1.0 eV from a metal with trapped electrons, 0.2 ± 0.1 from a hydride's metal and 0.1 ± 0.2 from an O beside a vacancy. Beside a charged defect that was alone, with no free carriers, the shifts would be roughly 0.2 eV higher for each positive charge and lower for each negative one, which can be 100% of them, and that isn't added. The few drawn atoms leave the zero of the shifts with a hole unsure by about 0.04 eV, or 8% of a shift of 0.5 eV. In five defects' cells, a cutoff of 600 eV or four k-points moved r²SCAN's shifts by at most 0.01 eV, or 2% of their mean size. Between gases, such shifts were within about 5% of those of PySCF with all electrons, though each metal had only two or three gases. No larger cell was tried, and no second code has repeated a film.", "lab_check": "Against hydroxyls' measured O 1s shifts in eight crystalline hydroxides and oxyhydroxides, r²SCAN's were 14% (0.16 eV) off on average, mostly too small, which passes our bar of 25%. LAK's and HSE06's were 12% off. In amorphous InGaZnO₄, ZnGa₂O₄ and ZnAl₂O₄, seven separations of O 1s from a metal's line, less the same in that metal's own oxide, were 92% (0.23 eV) off in r²SCAN, which misses that bar, though the sources themselves scatter by 0.1 to 0.3 eV. The shifts of metal–metal bonds in GaSe and InSe had the right sign and were 33% too small, but are too few for a test. No shift at a vacancy or a hydride was checked.", "series": "XPS shifts: added H atoms in amorphous Ga₂O₃", "cell": {"name": "cell 3, site 144", "atoms_with_no_defect": "Ga72 O108", "side_Å": 12.74, "film's_density_g/cm³": 5.26}, "charge": "−1", "hydrogen_is": "a hydroxyl", "atoms_within_4_Å_of_the_defect_or_described_below,_by_their_numbers_in_this_cell,_xyz_in_Å": "H 180: 0.00 0.00 0.00; O 160: -0.94 -0.04 -0.27; O 144: 1.59 0.70 0.26; Ga 25: -1.14 1.15 -1.73; O 89: 0.32 -2.25 -0.75; Ga 62: -1.47 -1.91 -0.10; Ga 58: 0.91 1.56 1.78; O 97: -0.87 1.23 2.20; Ga 18: 2.24 0.77 -1.56; O 126: 0.62 1.47 -2.40; O 72: -1.04 2.73 -0.48; O 145: 0.05 -2.12 2.23; Ga 10: -1.94 2.29 1.10; Ga 41: 3.02 -0.40 1.10; Ga 44: 0.96 -2.98 0.80; O 111: -2.55 -1.44 1.40; O 154: 1.90 -0.01 2.79; O 168: -2.36 -0.07 -2.48; O 103: 2.55 -2.18 1.38; O 127: 3.64 -0.58 -0.70; O 125: -3.50 1.39 0.50; O 88: 2.41 -0.58 -2.89; O 113: 0.84 3.51 1.26; O 171: -2.50 -2.70 -1.36; Ga 2: 0.05 -3.11 -2.47; Ga 47: -1.69 -2.24 2.84; Ga 50: -1.10 -2.63 -4.56", "about_this_form": ["Its H is bonded as at charge +1, and metals nearby trap the two further electrons. Except in Ga-rich films with no In, such forms nearly always lie over their site's form at +1 in HSE06, even with the Fermi level at the conduction edge.", "The film doesn't go back once this defect is undone, so its changes include a lasting rearrangement."], "atoms": [{"line": "O 1s of atom 160", "is": "a hydroxyl's O", "neighbours_(and_how_many_O_each_metal_has)": "Ga at 1.89 Å (5 O), Ga at 1.96 Å (5 O); H at 0.980 Å", "from_the_defect_Å": 0.98, "in_the_perfect_film": "Ga at 1.76 Å (4 O), Ga at 1.80 Å (4 O)", "moved_from_there_Å": 0.67, "initial-state_shift_in_r²SCAN_eV": 0.29, "of_which_the_change_from_the_perfect_film_eV": 0.82, "shift_with_the_hole_eV": {"r²SCAN": 0.83, "LAK": 0.94, "HSE06": 0.84}}, {"line": "Ga 2p of atom 2", "is": "a metal with a share of the trapped electrons", "neighbours": "O at 1.88, 1.94 and 1.95 Å; nearest metal Ga at 2.43 Å", "from_the_defect_Å": 3.97, "in_the_perfect_film": "O at 1.82, 1.83, 1.88 and 1.90 Å; nearest metal Ga at 2.98 Å", "moved_from_there_Å": 0.33, "s_electrons_gained_in_r²SCAN": 0.12, "initial-state_shift_in_r²SCAN_eV": -0.46, "of_which_the_change_from_the_perfect_film_eV": -0.13, "shift_with_the_hole_eV": {"r²SCAN": -0.86, "LAK": -0.88, "HSE06": -0.92}}, {"line": "Ga 2p of atom 50", "is": "a metal with a share of the trapped electrons", "neighbours": "O at 1.92, 1.97, 2.00 and 2.10 Å; nearest metal Ga at 2.43 Å", "from_the_defect_Å": 5.37, "in_the_perfect_film": "O at 1.87, 1.88, 1.91, 1.94 and 1.96 Å; nearest metal Ga at 2.90 Å", "moved_from_there_Å": 0.27, "s_electrons_gained_in_r²SCAN": 0.1, "initial-state_shift_in_r²SCAN_eV": -0.41, "of_which_the_change_from_the_perfect_film_eV": 0.14, "shift_with_the_hole_eV": {"r²SCAN": -0.78, "LAK": -0.8, "HSE06": -0.85}}], "other_atoms_within_4_Å": {"columns": "the atom (and its neighbours), its distance from the defect in Å, its initial-state shift in r²SCAN, and the change in that from the perfect film, in eV", "rows": ["O 144 (Ga3) 1.76 0.45 0.20", "Ga 25 (5 O, was 4 O) 2.37 -0.03 0.03", "O 89 (Ga3) 2.40 -0.08 -0.28", "Ga 62 (5 O, was 4 O) 2.42 -0.01 0.08", "Ga 58 (5 O) 2.54 0.46 0.11", "O 97 (Ga3) 2.66 0.35 0.10", "Ga 18 (5 O) 2.84 0.52 -0.01", "O 126 (Ga3) 2.88 0.65 -0.25", "O 72 (Ga4) 2.96 0.14 -0.53", "O 145 (Ga3) 3.08 0.22 0.09", "Ga 10 (4 O) 3.20 0.28 0.04", "Ga 41 (5 O) 3.24 0.01 0.02", "Ga 44 (4 O, was 5 O) 3.24 -0.15 0.13", "O 111 (Ga3) 3.25 0.30 -0.01", "O 154 (Ga4) 3.38 -0.06 -0.04", "O 168 (Ga3) 3.43 -0.72 -0.09", "O 103 (Ga3) 3.63 -0.02 0.20", "O 127 (Ga4) 3.75 0.05 -0.14", "O 125 (Ga3) 3.80 0.71 0.36", "O 88 (Ga3) 3.81 0.41 -0.19", "O 113 (Ga4, was Ga3) 3.82 0.26 -0.02", "O 171 (Ga3) 3.93 -0.49 -0.12", "Ga 47 (4 O) 3.99 -0.01 0.07"]}, "initial-state_shifts_in_r²SCAN_of_the_cell's_107_O_other_than_a_hydroxyl's": {"mean_change_from_the_perfect_film_of_the_15_within_4_Å_eV": -0.05, "greatest_eV": {"here": 0.71, "at_the_same_sites_in_the_perfect_film": 0.91}, "number_over_+0.8_eV": {"here": 0, "at_the_same_sites_in_the_perfect_film": 1}}, "rough_addition_to_the_shifts_beside_the_defect_if_it_were_alone,_with_no_background_or_free_carriers,_as_a_point_charge_in_the_film's_calculated_static_permittivity_eV": -0.24, "mean_seconds_for_one_hole_on_16_vCPUs,_with_the_last_two_starting_from_r²SCAN's_orbitals": {"the start in PBEsol": 297, "r²SCAN": 351, "LAK": 359, "HSE06": 2421}, "run_times": ["r²SCAN ground state, with core levels and field gradients, in VASP, 2 runs (180 to 181 atoms): 475 to 839 s each on 16 vCPUs (Intel Xeon).", "single points with a core hole in r²SCAN, then LAK, then HSE06, in VASP, 3 runs (181 atoms): 2,424 to 4,006 s each on 16 vCPUs (AMD EPYC, Intel Xeon).", "LAK ground state, with core levels and field gradients, in VASP (181 atoms): 651 s on 16 vCPUs (AMD EPYC).", "HSE06 ground state, with core levels and field gradients, in VASP (181 atoms): 3,119 s on 16 vCPUs (Intel Xeon)."]}